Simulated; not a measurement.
{"formula": "IrSb3", "space_group": "Im-3", "property": "a calculation that gave no result", "of": "a U for most anions' p and metals' d shells, and the gap", "method": {"name": "ACBN0, starting from the crystal as relaxed in r²SCAN", "program": "Octopus 16.4", "in_general": "ACBN0 gives most anions' p shells and most metals' filled or filling d shells a U, from their Hartree–Fock energy, self-consistently in PBEsol without spin–orbit coupling. Its orbitals aren't orthogonalised, which can change gaps by 1 eV. A magnet starts from its ground state's order, and its orbitals' states aren't searched. On 67 crystals, four magnetic, our tests missed measured gaps by 0.5 eV on average, and by up to 2.4. Our own scripts read the gaps from them."}, "notes": ["Its times may leave out other runs that it had begun."], "structure": {"cell": {"a": 9.326}, "sites": [["Ir", "8c", 0.25, 0.25, 0.25], ["Sb", "24g", 0, 0.1534, 0.3398]], "relaxed_in": "r²SCAN", "starting_structure": "a measured one from the Crystallography Open Database"}, "notes_on_the_results": {"notes": ["The calculation was stopped at our limit on time or memory, which doesn't show that ACBN0 fails here."]}, "run_times": {"this_calculation": ["Octopus, PBEsol ACBN0 self-consistent DFT+U ground state, unfinished (16 atoms, 2×2×2 k-mesh, 48×48×48 real-space grid): 5.8 h on 16 vCPUs (Intel Xeon)."]}}